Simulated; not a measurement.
{"formula": "GaCmI", "space_group": "P-3m1", "property": "magnetic ground state among collinear orders", "method": {"name": "r²SCAN+rVV10", "program": "dft", "known_error": "On compounds of Ce, Yb and the actinides in our tests, it told rightly whether a magnet has a net moment or is an antiferromagnet in 29 of 41, and gave moments to 30 of 43 that have no magnetic order."}, "notes": ["The moments are spins alone, and a site's is that within a sphere whose radius is about 0.4 of its atom's shortest bond.", "The values with spin–orbit coupling rest on a further run, with no atom moved and the spins started along c. All the others leave it out.", "Nearly all the compounds of Cm from which the hull is built are copies of like elements' compounds, so a missing competing phase is likelier than usual.", "Without a U, r²SCAN+rVV10 can turn an insulating oxide or halide with moments into a metal."], "caution": "Some of these results are doubtful; see the notes after them.", "values": {"magnetic_order": "antiferromagnetic", "kind_of_order_is_decided_in_this_method": true, "net_moment_μB_per_formula_unit": 0.0, "site_moments_μB": {"Cm": [6.87, -6.87]}, "with_spin_orbit": {"sizes_of_spin_moments_μB": {"Cm": 6.71}}, "without_it_on_the_same_k_points": {"sizes_of_spin_moments_μB": {"Cm": 6.87}}, "list_of_orders": [{"order": "the ground state's order (spins opposed in none of the Cm–Cm pairs at 4.09 Å, 2/3 at 4.21 Å, 2/3 at 7.29 Å and all at 7.50 Å)", "energy_meV_per_magnetic_atom": -8.9}, {"order": "spins opposed in none of the Cm–Cm pairs at 4.09 Å, 2/3 at 4.21 Å, 2/3 at 7.29 Å and none at 7.50 Å", "energy_meV_per_magnetic_atom": -8.2}, {"order": "spins opposed in none of the Cm–Cm pairs at 4.09 Å, 2/3 at 4.21 Å, 1/3 at 7.29 Å and all at 7.50 Å", "energy_meV_per_magnetic_atom": -4.9}, {"order": "spins opposed in none of the Cm–Cm pairs at 4.09 Å, 2/3 at 4.21 Å, 1/3 at 7.29 Å and none at 7.50 Å", "energy_meV_per_magnetic_atom": -4.8}, {"order": "spins opposed in all of the Cm–Cm pairs at 4.09 Å, none at 4.21 Å, none at 7.29 Å and none at 7.50 Å", "energy_meV_per_magnetic_atom": -2.0}, {"order": "parallel spins", "energy_meV_per_magnetic_atom": 0}]}, "structure": {"cell": {"a": 4.208, "c": 11.616}, "sites": [["Ga", "2d", "1/3", "2/3", 0.0286], ["Cm", "2c", 0, 0, 0.1766], ["I", "2d", "1/3", "2/3", 0.6465]], "relaxed_in": "r²SCAN+rVV10", "starting_structure": "a calculated one, made by putting other elements into a structure from the Materials Project or the Crystallography Open Database, with its cell estimated from like compounds, by learned potentials and a fit to DFT's volumes"}, "ground_state": {"method": "r²SCAN+rVV10", "program": "dft", "energy_above_hull_meV_per_atom": 0}, "notes_on_the_results": {"notes": ["By their coarse meshes of k-points, the list's energies can be several meV off.", "Spins are parallel out to 4.10 Å, and opposed in 2/3 of the Cm–Cm pairs at 4.21 Å and in 2/3 at 5.88 Å. The spins form (011) layers 1.2 to 2.2 Å apart, two up and two down.", "This is the lowest state found from 11 collinear starts. The list's distances and energies, per Cm, are from rougher runs with fewer k-points, on the structure relaxed from parallel spins. With the two compared states relaxed and with the full k-points, this state lies 10.8 meV per Cm below parallel spins. The list leaves out further states, from −0.5 up.", "In its magnetic order, a distortion strains the crystal by up to 0.3%, which is averaged out in the structure that is given.", "r²SCAN+rVV10 can choose the wrong magnetic order in a metal."]}}